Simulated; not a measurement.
{"molecule": "Co(CO)2(NO)(CNMe)", "what": "How dicarbonyl(methyl isocyanide)(nitrosyl)cobalt ionises, takes up an electron and breaks into ions, in the gas", "formula": "C4H3CoN2O3", "ligands": {"CO": "carbonyl", "NO": "nitrosyl", "CNMe": "methyl isocyanide"}, "about": "Each species is calculated as one molecule in vacuum, in its lowest form found. Molecules are chosen to fill series, and some have never been made.", "series": ["The ions of Co(CO)2(NO)L (L neutral), in the gas", "Ions by the loss of CO from Co(CO)2(NO)L (L neutral), in the gas", "Ions by the loss of NO from Co(CO)2(NO)L (L neutral), in the gas", "Ions by the loss of L from Co(CO)2(NO)L (L neutral), in the gas"], "method": {"program": "PySCF 2.15.1, with density fitting. Our own code converges most of its orbitals, by direct minimisation, moves the atoms, and does some of its sums in a faster order.", "structures": "Relaxed in ωB97X-D3(BJ) and def2-TZVP (def2-SVP on C and H past 12 atoms), with core potentials beyond Kr, and with diffuse s and p functions for an anion. Differences of its forces gave the harmonic vibrations. Hirshfeld's charges and spins rest on spherical, spin-restricted Hartree–Fock atoms in their ground configurations, with fractional fillings.", "search": "A neutral's shapes, conformers and spins were searched with the learned potential OrbMol-v2, and then with DFT. Each ion was relaxed in its likely spins, first in def2-SVP, from the neutral's structure, from forms that the potential proposed and, with up to 8 atoms, from stretched and bent ones. It's the lowest form that any start reached, even if its bonds changed. Other isomers weren't searched for, and may lie lower. A second search for Co(CO)2(NO)(CNMe)⁻ started with a neutral ligand pulled off.", "energies": "Differences of single points on those structures, with all electrons and scalar relativity (X2C), in x2c-TZVPPall with diffuse s, p and d functions (on H, x2c-TZVPall with a diffuse s). Each electronic state is the lowest found in ωB97X-D3(BJ), and the other methods start from it. Open shells are unrestricted, and so is a singlet where that was found to lower it. The main method is ωB97M-V, whose VV10 term is added after convergence, and B2GP-PLYP is a double hybrid. Each species has the spin that is lowest in ωB97M-V, unless all three other functionals put another lower. PBE0, and r²SCAN more so, tend to spread a hole or an extra electron too widely, which makes such ions too stable. An anion counts only if it holds its electron, in ωB97M-V and at its own structure, since the energy of one that doesn't depends on the basis.", "shared_terms": "Every method's value includes the same spin–orbit shift, from two-component X2C with Boettger's screening, in a split-valence basis, with 30% exact and 70% non-collinear Slater exchange, whose spin part is scaled where a transition metal's spin would otherwise change. In tests that scaling itself lowered a state by up to 0.14 eV (2% of an ionisation energy), and which states had it isn't recorded. The shift can also miss much of a degenerate level's lowering, which matters most in small radicals of heavy metals. Adiabatic values and thresholds are for 0 K, with the same unscaled zero-point energies. Vertical ones have none. An affinity is positive where the anion lies below the neutral.", "neutrals_whose_search_was_refined_in_PBE0-D3(BJ)_in_dft": ["Co(CO)2(NO)(CNMe)", "Co(CO)(NO)(CNMe)", "CO", "NO", "Co(CO)2(NO)", "CNMe"]}, "checks_against_measurements": ["On 24 measured vertical ionisation energies of transition metals' compounds (d⁰ and d¹⁰ halides and oxides, metallocenes and two carbonyls), ωB97M-V is off by a mean of 0.22 eV (2.3%), which passes the limit of 5% that was set beforehand, as do its trends. Its mean signed error is -0.7%, and its largest is 0.64 eV. Its differences between related molecules are 32% off, and 27 of the 30 that are clearly not zero have the right sign. The other methods' mean errors are PBE0-D3(BJ) 3.5% on 24, r²SCAN-D4 4.2% on 24, B2GP-PLYP-D3(BJ) 4.2% on 24, CCSD(T) 1.6% on 16.", "On 23 measured adiabatic ionisation energies of transition metals' compounds (small oxides, carbonyls, Cp compounds and three monofluorides), ωB97M-V is off by a mean of 0.22 eV (2.9%), which passes the limit of 5% that was set beforehand, as do its trends. It had no case like this one, so this counts as unchecked.", "On 36 measured adiabatic electron affinities of transition metals' compounds (mostly oxides and carbonyls, with only two halides), ωB97M-V is off by a mean of 0.20 eV (9.8%), which passes the limit of 12% that was set beforehand, as do its trends. It had no case like this one, so this counts as unchecked.", "On 14 measured vertical detachment energies (two thirds of them of metal halides' closed-shell anions), ωB97M-V is off by a mean of 0.13 eV (2.7%), but that is too few to judge. It gave no value for 1 more. Its mean signed error is -2.0%, and its largest is 0.22 eV. Its differences between related molecules are 17% off, and 5 of the 5 that are clearly not zero have the right sign. The other methods' mean errors are PBE0-D3(BJ) 11.1% on 14, r²SCAN-D4 15.0% on 14, B2GP-PLYP-D3(BJ) 5.4% on 14, CCSD(T) 1.2% on 14.", "On 16 measured thresholds of dissociative ionisation (of halomethanes, three hydrides and three carbonyls), ωB97M-V is off by a mean of 0.25 eV (2.1%), which passes the limit of 3% that was set beforehand, as do its trends. It had no case like this one, so this counts as unchecked.", "Vertical affinities and the other thresholds have no check of their own."], "check_of_the_search": "120 of these molecules, of up to 25 atoms, were drawn at random and calculated again from other starts, with twice the search. Of 63 main-group ones, 59 kept their ionisation energies and adiabatic affinity within 0.05 eV (about 0.5% of an ionisation energy), and in 1 a value changed by over 0.2 eV or only one search found the ion. Of 57 with a transition metal, 54 kept their ionisation energies and adiabatic affinity within 0.05 eV (about 0.5% of an ionisation energy), and in none a value changed by over 0.2 eV or only one search found the ion.", "check_in_a_second_code": "Psi4 1.11 repeated ωB97M-V's single points for 56 small molecules drawn at random, from its own first guess and with no search for the electronic state. Of 99 adiabatic ionisation energies and affinities, 88 agree within 0.02 eV (about 0.2% of an ionisation energy, or 1% of an affinity), and 9 differ by over 0.1 eV. In 8 of those Psi4's total energies are the higher, as they would be if it stopped in a higher state. The median difference is 0.3 meV. ", "doubts": ["Some of these results are doubtful; see the notes after them."], "ionisation": {"vertical_ionisation_energy": {"eV": {"ωB97M-V": 7.29, "PBE0-D3(BJ)": 7.46, "r²SCAN-D4": 7.77, "B2GP-PLYP-D3(BJ)": 8.18}, "agreement": "They agree on its sign, and span 0.89 eV (12% of ωB97M-V's).", "of_which_eV": {"spin–orbit": 0.0}}, "adiabatic_ionisation_energy": {"eV": {"ωB97M-V": 6.7, "PBE0-D3(BJ)": 7.04, "r²SCAN-D4": 7.74, "B2GP-PLYP-D3(BJ)": 6.87}, "agreement": "They agree on its sign, and span 1.04 eV (16% of ωB97M-V's).", "of_which_eV": {"zero-point": -0.04, "spin–orbit": 0.0}}, "the_ion's_relaxation_from_the_neutral's_structure_in_ωB97M-V_eV": -0.56, "the_orbital_that_is_emptied_in_ωB97M-V": {"percent_on": {"Co 3d": 41, "N 2p": 28, "O 2p": 21, "C 2p": 6}, "rms_radius_Å": 1.7, "note": "One of the two states is a broken-symmetry singlet, which can make this orbital too local.", "without_that_electron_it_is_a": "doublet"}}, "attachment": {"adiabatic_electron_affinity": {"the_ion_is": "loosely held pieces", "eV": {"ωB97M-V": 0.61, "PBE0-D3(BJ)": 0.61, "r²SCAN-D4": 0.52, "B2GP-PLYP-D3(BJ)": 0.3}, "agreement": "They agree on its sign, and span 0.31 eV (51% of ωB97M-V's).", "of_which_eV": {"zero-point": 0.08, "spin–orbit": 0.0}}, "anion's_vertical_detachment_energy": {"the_ion_is": "loosely held pieces", "eV": {"ωB97M-V": 2.39, "PBE0-D3(BJ)": 2.52, "r²SCAN-D4": 2.69, "B2GP-PLYP-D3(BJ)": 2.26}, "agreement": "They agree on its sign, and span 0.43 eV (18% of ωB97M-V's).", "of_which_eV": {"spin–orbit": 0.0}}, "the_extra_electron's_orbital_in_the_relaxed_anion_in_ωB97M-V": {"percent_on": {"Co 3d": 86, "Co 4s": 10}, "rms_radius_Å": 1.0, "note": "One of the two states is a broken-symmetry singlet, which can make this orbital too local.", "without_that_electron_it_is_a": "singlet"}, "notes": ["At the neutral's structure, Co(CO)2(NO)(CNMe)⁻ isn't bound in these calculations, so no vertical affinity is given.", "Co(CO)2(NO)(CNMe)⁻ has 1 stretched or broken Co–C bond (6.07 Å). Without the long bond, its pieces are C2CoNO3 (Hirshfeld charge -0.93) and C2H3N (Hirshfeld charge -0.07).", "A spectrum is unlikely to show the adiabatic value, since that form is so unlike the neutral, and a barrier may lie between them.", "With its dipole of 6.2 D in ωB97M-V, the neutral probably does hold an electron at its own structure, in a diffuse orbital, by up to a few tenths of an eV."]}, "breaking": {"a_threshold_is": "The least energy that an electron has to bring, for two parts at rest in their lowest forms. An ion can appear later than that, since no barrier or rate of breaking is calculated, and attachment happens only at the molecule's resonances, which aren't calculated either. A negative threshold means that the step gives out energy. To break a bond into neutrals or an ion pair, an electron usually has to excite the molecule first, which can take several eV more than the energy given. Only the breaks that are listed were calculated, and another, such as one within a ligand or the loss of H2 or HX, may need less.", "breaks": [{"parts": [{"species": "Co(CO)(NO)(CNMe)", "name": "carbonyl(methyl isocyanide)(nitrosyl)cobalt", "spins": {"Co(CO)(NO)(CNMe)": "singlet", "Co(CO)(NO)(CNMe)⁺": "doublet", "Co(CO)(NO)(CNMe)⁻": "doublet"}, "in_ωB97M-V_eV": {"adiabatic ionisation energy": 6.39, "adiabatic electron affinity": 0.97}}, {"species": "CO", "name": "carbon monoxide", "spins": {"CO": "singlet", "CO⁺": "doublet"}, "in_ωB97M-V_eV": {"adiabatic ionisation energy": 14.21}, "notes": ["No form of CO⁻ was found that holds its electron and lies less than 1 eV above CO, in ωB97X-D3(BJ) and without zero-point energy."]}], "thresholds": [{"bond dissociation energy at 0 K": "Co(CO)2(NO)(CNMe) → Co(CO)(NO)(CNMe) + CO", "eV": {"ωB97M-V": 1.14, "PBE0-D3(BJ)": 1.41, "r²SCAN-D4": 1.9, "B2GP-PLYP-D3(BJ)": 1.55}, "agreement": "They agree on its sign, and span 0.76 eV (67% of ωB97M-V's).", "of_which_eV": {"zero-point": -0.1, "spin–orbit": 0.0}}, {"dissociative ionisation": "e⁻ + Co(CO)2(NO)(CNMe) → Co(CO)(NO)(CNMe)⁺ + CO + 2 e⁻", "eV": {"ωB97M-V": 7.53, "PBE0-D3(BJ)": 8.02, "r²SCAN-D4": 8.93, "B2GP-PLYP-D3(BJ)": 7.91}, "agreement": "They agree on its sign, and span 1.40 eV (19% of ωB97M-V's).", "of_which_eV": {"zero-point": -0.1, "spin–orbit": 0.0}, "dissociation_energy_of_Co(CO)2(NO)(CNMe)⁺_into_these_in_ωB97M-V_eV": 0.83}, {"dissociative ionisation": "e⁻ + Co(CO)2(NO)(CNMe) → Co(CO)(NO)(CNMe) + CO⁺ + 2 e⁻", "eV": {"ωB97M-V": 15.36, "PBE0-D3(BJ)": 15.38, "r²SCAN-D4": 15.73, "B2GP-PLYP-D3(BJ)": 15.57}, "agreement": "They agree on its sign, and span 0.37 eV (2% of ωB97M-V's).", "of_which_eV": {"zero-point": -0.1, "spin–orbit": 0.0}, "dissociation_energy_of_Co(CO)2(NO)(CNMe)⁺_into_these_in_ωB97M-V_eV": 8.66}, {"dissociative attachment": "e⁻ + Co(CO)2(NO)(CNMe) → Co(CO)(NO)(CNMe)⁻ + CO", "eV": {"ωB97M-V": 0.17, "PBE0-D3(BJ)": 0.24, "r²SCAN-D4": 0.4, "B2GP-PLYP-D3(BJ)": 1.2}, "agreement": "They agree on its sign, and span 1.03 eV (606% of ωB97M-V's).", "of_which_eV": {"zero-point": -0.14, "spin–orbit": 0.0}, "dissociation_energy_of_Co(CO)2(NO)(CNMe)⁻_into_these_in_ωB97M-V_eV": 0.78}, {"ion pair": "e⁻ + Co(CO)2(NO)(CNMe) → Co(CO)(NO)(CNMe)⁻ + CO⁺ + e⁻", "eV": {"ωB97M-V": 14.39, "PBE0-D3(BJ)": 14.21, "r²SCAN-D4": 14.23, "B2GP-PLYP-D3(BJ)": 15.23}, "agreement": "They agree on its sign, and span 1.02 eV (7% of ωB97M-V's).", "of_which_eV": {"zero-point": -0.13, "spin–orbit": 0.0}}]}, {"parts": [{"species": "Co(CO)2(CNMe)", "name": "dicarbonyl(methyl isocyanide)cobalt", "spins": {"Co(CO)2(CNMe)": "doublet", "Co(CO)2(CNMe)⁺": "triplet", "Co(CO)2(CNMe)⁻": "singlet"}, "in_ωB97M-V_eV": {"adiabatic ionisation energy": 5.82, "adiabatic electron affinity": 0.84}}, {"species": "NO", "name": "nitric oxide", "spins": {"NO": "doublet", "NO⁺": "singlet", "NO⁻": "triplet"}, "in_ωB97M-V_eV": {"adiabatic ionisation energy": 9.35, "adiabatic electron affinity": 0.11}}], "thresholds": [{"bond dissociation energy at 0 K": "Co(CO)2(NO)(CNMe) → Co(CO)2(CNMe) + NO", "eV": {"ωB97M-V": 1.64, "PBE0-D3(BJ)": 1.86, "r²SCAN-D4": 2.59, "B2GP-PLYP-D3(BJ)": 1.94}, "agreement": "They agree on its sign, and span 0.95 eV (58% of ωB97M-V's).", "of_which_eV": {"zero-point": -0.1, "spin–orbit": -0.01}}, {"dissociative ionisation": "e⁻ + Co(CO)2(NO)(CNMe) → Co(CO)2(CNMe)⁺ + NO + 2 e⁻", "eV": {"ωB97M-V": 7.46, "PBE0-D3(BJ)": 8.01, "r²SCAN-D4": 9.28, "B2GP-PLYP-D3(BJ)": 7.78}, "agreement": "They agree on its sign, and span 1.82 eV (24% of ωB97M-V's).", "of_which_eV": {"zero-point": -0.1, "spin–orbit": -0.01}, "dissociation_energy_of_Co(CO)2(NO)(CNMe)⁺_into_these_in_ωB97M-V_eV": 0.76}, {"dissociative ionisation": "e⁻ + Co(CO)2(NO)(CNMe) → Co(CO)2(CNMe) + NO⁺ + 2 e⁻", "eV": {"ωB97M-V": 10.99, "PBE0-D3(BJ)": 11.43, "r²SCAN-D4": 12.18, "B2GP-PLYP-D3(BJ)": 11.27}, "agreement": "They agree on its sign, and span 1.19 eV (11% of ωB97M-V's).", "of_which_eV": {"zero-point": -0.06, "spin–orbit": 0.0}, "dissociation_energy_of_Co(CO)2(NO)(CNMe)⁺_into_these_in_ωB97M-V_eV": 4.29}, {"dissociative attachment": "e⁻ + Co(CO)2(NO)(CNMe) → Co(CO)2(CNMe)⁻ + NO", "eV": {"ωB97M-V": 0.79, "PBE0-D3(BJ)": 0.78, "r²SCAN-D4": 0.95, "B2GP-PLYP-D3(BJ)": -2.22}, "agreement": "They disagree on its sign, and span 3.17 eV (401% of ωB97M-V's).", "of_which_eV": {"zero-point": -0.1, "spin–orbit": 0.0}, "dissociation_energy_of_Co(CO)2(NO)(CNMe)⁻_into_these_in_ωB97M-V_eV": 1.4}, {"dissociative attachment": "e⁻ + Co(CO)2(NO)(CNMe) → Co(CO)2(CNMe) + NO⁻", "eV": {"ωB97M-V": 1.53, "PBE0-D3(BJ)": 1.66, "r²SCAN-D4": 2.3, "B2GP-PLYP-D3(BJ)": 1.88}, "agreement": "They agree on its sign, and span 0.77 eV (50% of ωB97M-V's).", "of_which_eV": {"zero-point": -0.13, "spin–orbit": 0.0}, "dissociation_energy_of_Co(CO)2(NO)(CNMe)⁻_into_these_in_ωB97M-V_eV": 2.14}, {"ion pair": "e⁻ + Co(CO)2(NO)(CNMe) → Co(CO)2(CNMe)⁺ + NO⁻ + e⁻", "eV": {"ωB97M-V": 7.36, "PBE0-D3(BJ)": 7.81, "r²SCAN-D4": 8.99, "B2GP-PLYP-D3(BJ)": 7.72}, "agreement": "They agree on its sign, and span 1.63 eV (22% of ωB97M-V's).", "of_which_eV": {"zero-point": -0.14, "spin–orbit": 0.0}}]}, {"parts": [{"species": "Co(CO)2(NO)", "name": "dicarbonyl(nitrosyl)cobalt", "spins": {"Co(CO)2(NO)": "singlet", "Co(CO)2(NO)⁺": "doublet", "Co(CO)2(NO)⁻": "doublet"}, "in_ωB97M-V_eV": {"adiabatic ionisation energy": 7.26, "adiabatic electron affinity": 1.56}}, {"species": "CNMe", "name": "methyl isocyanide", "spins": {"CNMe": "singlet", "CNMe⁺": "doublet", "CNMe⁻": "doublet"}, "in_ωB97M-V_eV": {"adiabatic ionisation energy": 11.43, "adiabatic electron affinity, to CNMe⁻ (as loosely held pieces)": -0.23}, "notes": ["CNMe⁻ has 1 stretched or broken N–C bond (3.40 Å). Without the long bond, its pieces are CN (Hirshfeld charge -0.92) and CH3 (Hirshfeld charge -0.08).", "In the search's def2-SVP, the lowest form with the neutral's bonds is a doublet 0.9 eV higher, which may not be a minimum."]}], "thresholds": [{"bond dissociation energy at 0 K": "Co(CO)2(NO)(CNMe) → Co(CO)2(NO) + CNMe", "eV": {"ωB97M-V": 1.39, "PBE0-D3(BJ)": 1.61, "r²SCAN-D4": 2.0, "B2GP-PLYP-D3(BJ)": 1.81}, "agreement": "They agree on its sign, and span 0.61 eV (44% of ωB97M-V's).", "of_which_eV": {"zero-point": -0.08, "spin–orbit": 0.0}}, {"dissociative ionisation": "e⁻ + Co(CO)2(NO)(CNMe) → Co(CO)2(NO)⁺ + CNMe + 2 e⁻", "eV": {"ωB97M-V": 8.66, "PBE0-D3(BJ)": 9.18, "r²SCAN-D4": 10.1, "B2GP-PLYP-D3(BJ)": 9.11}, "agreement": "They agree on its sign, and span 1.44 eV (17% of ωB97M-V's).", "of_which_eV": {"zero-point": -0.1, "spin–orbit": 0.0}, "dissociation_energy_of_Co(CO)2(NO)(CNMe)⁺_into_these_in_ωB97M-V_eV": 1.96}, {"dissociative ionisation": "e⁻ + Co(CO)2(NO)(CNMe) → Co(CO)2(NO) + CNMe⁺ + 2 e⁻", "eV": {"ωB97M-V": 12.83, "PBE0-D3(BJ)": 12.79, "r²SCAN-D4": 13.06, "B2GP-PLYP-D3(BJ)": 13.08}, "agreement": "They agree on its sign, and span 0.29 eV (2% of ωB97M-V's).", "of_which_eV": {"zero-point": -0.08, "spin–orbit": 0.0}, "dissociation_energy_of_Co(CO)2(NO)(CNMe)⁺_into_these_in_ωB97M-V_eV": 6.13}, {"dissociative attachment": "e⁻ + Co(CO)2(NO)(CNMe) → Co(CO)2(NO)⁻ + CNMe", "eV": {"ωB97M-V": -0.16, "PBE0-D3(BJ)": -0.16, "r²SCAN-D4": -0.05, "B2GP-PLYP-D3(BJ)": 0.14}, "agreement": "They disagree on its sign, and span 0.30 eV (188% of ωB97M-V's).", "of_which_eV": {"zero-point": -0.09, "spin–orbit": 0.0}, "dissociation_energy_of_Co(CO)2(NO)(CNMe)⁻_into_these_in_ωB97M-V_eV": 0.45}, {"dissociative attachment": "e⁻ + Co(CO)2(NO)(CNMe) → Co(CO)2(NO) + CNMe⁻ (as loosely held pieces)", "eV": {"ωB97M-V": 1.63, "PBE0-D3(BJ)": 1.92, "r²SCAN-D4": 2.09, "B2GP-PLYP-D3(BJ)": 1.98}, "agreement": "They agree on its sign, and span 0.46 eV (28% of ωB97M-V's).", "of_which_eV": {"zero-point": -0.34, "spin–orbit": 0.0}, "dissociation_energy_of_Co(CO)2(NO)(CNMe)⁻_into_these_in_ωB97M-V_eV": 2.24}, {"ion pair": "e⁻ + Co(CO)2(NO)(CNMe) → Co(CO)2(NO)⁺ + CNMe⁻ (as loosely held pieces) + e⁻", "eV": {"ωB97M-V": 8.89, "PBE0-D3(BJ)": 9.49, "r²SCAN-D4": 10.19, "B2GP-PLYP-D3(BJ)": 9.28}, "agreement": "They agree on its sign, and span 1.30 eV (15% of ωB97M-V's).", "of_which_eV": {"zero-point": -0.35, "spin–orbit": 0.0}}]}], "notes": ["In ωB97M-V the lowest dissociative ionisation here is e⁻ + Co(CO)2(NO)(CNMe) → Co(CO)2(CNMe)⁺ + NO + 2 e⁻, at 7.46 eV. Another is lower in r²SCAN-D4.", "In ωB97M-V the lowest dissociative attachment here is e⁻ + Co(CO)2(NO)(CNMe) → Co(CO)2(NO)⁻ + CNMe, at -0.16 eV. Another is lower in B2GP-PLYP-D3(BJ)."]}, "structures": [{"species": "Co(CO)2(NO)(CNMe)", "spin": "singlet", "⟨S²⟩_in_ωB97M-V": 0.87, "in_ωB97X-D3(BJ)": {"parts": [{"part": "Co", "count": 1, "Hirshfeld_charge_e": -0.01, "Hirshfeld_spin": -1.1}, {"part": "CO", "count": 2, "distances_Å": {"Co–C": 1.839}, "Hirshfeld_charge_e": 0.0, "Hirshfeld_spin": 0.02}, {"part": "NO", "count": 1, "distances_Å": {"Co–N": 1.689}, "Hirshfeld_charge_e": -0.16, "Hirshfeld_spin": 1.06}, {"part": "CNMe", "count": 1, "distances_Å": {"Co–C": 1.913}, "Hirshfeld_charge_e": 0.18, "Hirshfeld_spin": 0.0}], "angles_degrees": {"C–Co–C": [101, 102], "C–Co–N": [115, 117]}, "zero_point_energy_eV": 1.948, "atoms_Å": "Co 0.000 0.000 0.000; C -1.703 0.653 0.237; O -2.751 1.083 0.358; C 0.747 0.231 1.665; O 1.236 0.393 2.681; N 0.869 0.594 -1.321; O 1.467 1.029 -2.224; C -0.312 -1.887 -0.015; N -0.473 -3.035 -0.070; C -0.658 -4.441 -0.153; H -1.550 -4.731 0.419; H -0.789 -4.733 -1.205; H 0.222 -4.955 0.260"}}, {"species": "Co(CO)2(NO)(CNMe)⁺", "spin": "doublet", "⟨S²⟩_in_ωB97M-V": 1.49, "starts_relaxed": {"by the learned potential": 30, "by DFT": 3}, "in_ωB97X-D3(BJ)": {"parts": [{"part": "Co", "count": 1, "Hirshfeld_charge_e": 0.17, "Hirshfeld_spin": 1.72}, {"part": "CO", "count": 1, "distances_Å": {"Co–C": 1.974}, "Hirshfeld_charge_e": 0.17, "Hirshfeld_spin": 0.01}, {"part": "CO", "count": 1, "distances_Å": {"Co–C": 1.949}, "Hirshfeld_charge_e": 0.17, "Hirshfeld_spin": 0.02}, {"part": "NO", "count": 1, "distances_Å": {"Co–N": 1.814}, "Hirshfeld_charge_e": 0.16, "Hirshfeld_spin": -0.79}, {"part": "CNMe", "count": 1, "distances_Å": {"Co–C": 2.01}, "Hirshfeld_charge_e": 0.33, "Hirshfeld_spin": 0.04}], "angles_degrees": {"C–Co–C": [98, 100, 103], "C–Co–N": [100, 112, 137]}, "zero_point_energy_eV": 1.912, "atoms_Å": "Co 0.000 0.000 0.000; C -1.710 0.813 0.559; O -2.696 1.225 0.908; C 0.982 0.276 1.661; O 1.543 0.444 2.621; N 0.508 1.182 -1.278; O 0.941 2.129 -1.728; C -0.479 -1.950 0.091; N -0.759 -3.065 0.128; C -1.107 -4.452 0.169; H -2.079 -4.588 -0.323; H -0.334 -5.026 -0.360; H -1.165 -4.773 1.217"}}, {"species": "Co(CO)2(NO)(CNMe)⁻", "spin": "doublet", "⟨S²⟩_in_ωB97M-V": 1.38, "starts_relaxed": {"by the learned potential": 30, "by DFT": 7}, "in_ωB97X-D3(BJ)": {"parts": [{"part": "Co", "count": 1, "Hirshfeld_charge_e": -0.12, "Hirshfeld_spin": -0.76}, {"part": "CO", "count": 2, "distances_Å": {"Co–C": 1.766}, "Hirshfeld_charge_e": -0.23, "Hirshfeld_spin": 0.23}, {"part": "NO", "count": 1, "distances_Å": {"Co–N": 1.707}, "Hirshfeld_charge_e": -0.35, "Hirshfeld_spin": 1.28}, {"part": "CNMe", "count": 1, "distances_Å": {"Co–C": 6.068}, "Hirshfeld_charge_e": -0.07, "Hirshfeld_spin": 0.03}], "angles_degrees": {"C–Co–C": [86, 101, 114], "C–Co–N": [72, 128, 130]}, "zero_point_energy_eV": 1.871, "atoms_Å": "Co 0.000 0.000 0.000; C -1.540 0.824 0.262; O -2.561 1.346 0.455; C 0.459 -0.412 1.649; O 0.739 -0.704 2.741; N 0.797 -0.410 -1.452; O 1.331 -0.794 -2.456; C -0.566 -5.984 -0.831; N -0.321 -4.852 -0.743; C -0.020 -3.457 -0.634; H -0.940 -2.878 -0.483; H 0.643 -3.283 0.223; H 0.474 -3.105 -1.549"}}], "notes_on_the_results": {"doubts": ["ωB97M-V lies 0.45 eV outside the other functionals' range for e⁻ + Co(CO)2(NO)(CNMe) → Co(CO)2(NO)⁺ + CNMe + 2 e⁻ (and over 0.3 eV for 4 more thresholds), so the main value is unsure. In smaller compounds of transition metals where it did so, CCSD(T) usually lay towards the others.", "The double hybrid lies 3.00 eV outside the other functionals' range for e⁻ + Co(CO)2(NO)(CNMe) → Co(CO)2(CNMe)⁻ + NO (and over 0.6 eV for 2 more thresholds). Either side may be wrong, as where one determinant describes a species badly.", "In ωB97M-V, Co(CO)2(NO)(CNMe) is a mixture of spins (⟨S²⟩ is 0.87, against 0.00 for a pure singlet), and no energy is corrected for that.", "In ωB97M-V, Co(CO)2(NO)(CNMe)⁺ is a mixture of spins (⟨S²⟩ is 1.49, against 0.75 for a pure doublet), and no energy is corrected for that.", "In r²SCAN-D4 the first search's form of Co(CO)2(NO)(CNMe)⁻ is lower than the one given, by up to 0.27 eV.", "In ωB97M-V, Co(CO)2(NO)(CNMe)⁻ is a mixture of spins (⟨S²⟩ is 1.38, against 0.75 for a pure doublet), and no energy is corrected for that.", "In ωB97M-V, Co(CO)(NO)(CNMe) is a mixture of spins (⟨S²⟩ is 1.24, against 0.00 for a pure singlet), and no energy is corrected for that.", "In ωB97M-V, Co(CO)(NO)(CNMe)⁺ is a mixture of spins (⟨S²⟩ is 1.47, against 0.75 for a pure doublet), and no energy is corrected for that.", "In ωB97M-V, Co(CO)(NO)(CNMe)⁻ is a mixture of spins (⟨S²⟩ is 1.66, against 0.75 for a pure doublet), and no energy is corrected for that.", "In the reference determinant of B2GP-PLYP-D3(BJ), Co(CO)2(CNMe) is a mixture of spins (⟨S²⟩ is 1.47, against 0.75 for a pure doublet), which makes B2GP-PLYP-D3(BJ) less sure.", "In ωB97M-V, Co(CO)2(NO) is a mixture of spins (⟨S²⟩ is 1.17, against 0.00 for a pure singlet), and no energy is corrected for that.", "In ωB97M-V, Co(CO)2(NO)⁺ is a mixture of spins (⟨S²⟩ is 1.47, against 0.75 for a pure doublet), and no energy is corrected for that.", "In ωB97M-V, Co(CO)2(NO)⁻ is a mixture of spins (⟨S²⟩ is 1.39, against 0.75 for a pure doublet), and no energy is corrected for that.", "In ωB97M-V, Co(CO)2(NO)(CNMe)⁺ at the neutral's structure is a mixture of spins (⟨S²⟩ is 1.29, against 0.75 for a pure doublet), and no energy is corrected for that.", "In B2GP-PLYP-D3(BJ), Co(CO)2(NO)(CNMe)⁺ at the neutral's structure slid away from the electronic state that it started in.", "In ωB97M-V, Co(CO)2(NO)(CNMe) at the anion's structure is a mixture of spins (⟨S²⟩ is 1.41, against 0.00 for a pure singlet), and no energy is corrected for that.", "In r²SCAN-D4, Co(CO)2(NO)(CNMe) at the anion's structure slid away from the electronic state that it started in."]}, "run_times": ["ωB97X-D3(BJ) relaxations of a neutral species, with its vibrations, and its single points in four functionals and with spin–orbit coupling, and its ions at that structure, its Hartree–Fock orbitals and its dipole in small fields, in PySCF, 4 runs (7 to 13 atoms): 1,044 to 1,904 s each on 8 vCPUs (AMD EPYC).", "search over the ions' shapes, conformers and spins, with the learned potential OrbMol-v2, 5 runs (6 to 13 atoms): 18 to 77 s each on 4 vCPUs (AMD EPYC, Intel Xeon).", "ωB97X-D3(BJ) relaxations of a cation, with its vibrations, and its single points in four functionals and with spin–orbit coupling, in PySCF, 4 runs (7 to 13 atoms): 1,093 to 3,649 s each on 8 vCPUs (AMD EPYC, Intel Xeon).", "ωB97X-D3(BJ) relaxations of an anion, with its vibrations, and its single points in four functionals and with spin–orbit coupling, in PySCF, 4 runs (7 to 13 atoms): 1,281 to 3,322 s each on 8 vCPUs (AMD EPYC).", "ωB97X-D3(BJ) relaxations of an anion, with its vibrations, and its single points in four functionals and with spin–orbit coupling, in PySCF (13 atoms): 2,060 s on 16 vCPUs (Intel Xeon).", "ωB97X-D3(BJ) relaxations of a neutral species, with its vibrations, and its single points in four functionals and with spin–orbit coupling, and its ions at that structure, its Hartree–Fock orbitals and its dipole in small fields, in PySCF, 3 runs (2 to 6 atoms): 21 to 98 s each on 4 vCPUs (AMD EPYC).", "ωB97X-D3(BJ) relaxations of a cation, with its vibrations, and its single points in four functionals and with spin–orbit coupling, in PySCF, 3 runs (2 to 6 atoms): 20 to 166 s each on 4 vCPUs (AMD EPYC).", "ωB97X-D3(BJ) relaxations of an anion, in PySCF (2 atoms): 14 s on 4 vCPUs (AMD EPYC).", "search over shapes, conformers and spins, with the learned potential OrbMol-v2 (11 atoms): 31 s on 4 vCPUs (AMD EPYC).", "ωB97X-D3(BJ) relaxations of an anion, with its vibrations, and its single points in four functionals and with spin–orbit coupling, in PySCF, 2 runs (2 to 6 atoms): 55 to 338 s each on 4 vCPUs (AMD EPYC).", "a repeat of two charges' ωB97M-V single points, for the orbital between them, in PySCF, 2 runs (13 atoms): 492 to 640 s each on 8 vCPUs (AMD EPYC)."]}